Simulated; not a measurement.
{"formula": "C9H13N3O3", "space_group": "P-1", "property": "refractive index and optical absorption", "method": {"name": "r²SCAN+rVV10 by independent particles, moved to HSE06's gap, without excitons, local fields, phonons or spin–orbit coupling", "program": "dft", "known_error": "In our tests on three crystals of molecules or rare-gas atoms the refractive index was 6 to 9% too high, partly because their relaxed cells are denser than the measured ones."}, "notes": ["Local fields, which are strong in a molecule or a molecular ion, would lower the index most along its bonds, and can halve the birefringence, though they hardly changed a carbonate's.", "The onsets rest on HSE06's gap, which is too narrow in such crystals, and leave out excitons, which lower a real edge and so take back much of that error, or reverse it. In our two tests, that gap lay 0.3 and 0.4 eV above the measured edge of absorption.", "Coordinates of k are in the reciprocal axes of the conventional cell.", "The remaining notes are on the crystal's structure and ground state.", "In a crystal of molecules, the gap in r²SCAN+rVV10 was typically 35 to 45% narrower than by G₀W₀ in our tests."], "caution": "The crystal's structure or ground state is in some doubt; see the notes after the results.", "structure": {"cell": {"a": 5.023, "b": 5.194, "c": 18.216, "alpha": 88.01, "beta": 87.61, "gamma": 84.07}, "sites": [["C", "2i", 0.0507, 0.1969, 0.0829], ["C", "2i", 0.1662, 0.1555, 0.4112], ["C", "2i", 0.2313, 0.2101, 0.3306], ["C", "2i", 0.2033, 0.257, 0.1437], ["C", "2i", 0.1074, 0.432, 0.6672], ["C", "2i", 0.2581, 0.5667, 0.2412], ["C", "2i", 0.1665, 0.6441, 0.9368], ["C", "2i", 0.1651, 0.4946, 0.5867], ["C", "2i", 0.2365, 0.4161, 0.8963], ["H", "2i", 0.1109, 0.0958, 0.2973], ["H", "2i", 0.1179, 0.0215, 0.0543], ["H", "2i", 0.1983, 0.9485, 0.4245], ["H", "2i", 0.0452, 0.3836, 0.5527], ["H", "2i", 0.234, 0.7767, 0.2355], ["H", "2i", 0.2963, 0.2563, 0.4451], ["H", "2i", 0.15, 0.224, 0.6786], ["H", "2i", 0.2889, 0.6824, 0.9822], ["H", "2i", 0.2409, 0.5332, 0.7], ["H", "2i", 0.4427, 0.1511, 0.3178], ["H", "2i", 0.4662, 0.4934, 0.2309], ["H", "2i", 0.3774, 0.445, 0.5729], ["H", "2i", 0.5112, 0.8941, 0.118], ["O", "2i", 0.1078, 0.7645, 0.5704], ["O", "2i", 0.4109, 0.123, 0.1647], ["O", "2i", 0.4466, 0.2574, 0.9169], ["N", "2i", 0.1096, 0.4777, 0.1793], ["N", "2i", 0.1729, 0.4865, 0.3136], ["N", "2i", 0.1026, 0.3566, 0.8403]], "relaxed_in": "r²SCAN+rVV10", "starting_structure": "a measured one from the Crystallography Open Database"}, "values": {"refractive_index_at_long_wavelengths": 1.69, "electronic_permittivity": 2.87, "refractive_index_at_589_nm": 1.73, "refractive_index_at_589_nm_by_polarisation": {"at 51° from a": 1.55, "at 37° from c": 1.78, "at 42° from a": 1.85}, "birefringence_at_long_wavelengths": 0.271, "birefringence_at_589_nm": 0.299, "abbe_number": 22, "onset_of_direct_absorption_at_1_per_μm_eV": 3.52, "onset_above_band_gap_eV": 0.01, "onset_of_direct_absorption_at_10_per_μm_eV": 3.63, "direct_absorption_at_589_nm_per_μm": 0, "efficiency_of_an_ideal_solar_cell_0.5_μm_thick_by_direct_absorption_percent": 1.2}, "ground_state": {"method": "r²SCAN+rVV10", "program": "dft", "energy_above_hull_meV_per_atom": 246, "magnetic_order": "none"}, "notes_on_the_results": {"notes": ["Every transition is moved up by 0.97 eV, which makes the least direct gap 3.52 eV, as in HSE06. That is also its band gap, to within 0.02 eV.", "The transition across r²SCAN+rVV10's least direct gap, at the zone-boundary point k = (0.5, 0.5, 0), is weak: its Kane energy 2|p|²/m is 0.20 eV, as a mean over polarisations. The first transition at that point whose mean Kane energy is 1 eV or more lies 1.89 eV higher.", "Some polarisation reaches 1 per μm at 3.52 eV, and at 3.94 eV all of them do, a spread of 0.42 eV. The first polarisation lies at 28° from c and the last at 28° from b, 86° apart.", "Up to 11 eV, the mean ε₂, smoothed by 0.1 eV, has peaks of 1.1 at 4.1 eV, 3.2 at 6.1 eV and 1.6 at 8.9 eV.", "The remaining notes are on the crystal's structure and ground state.", "The crystal's relaxation moved far from the starting structure.", "Its volume ends 8% smaller than in the measured structure from which it began. The calculation leaves out thermal and zero-point expansion."]}, "run_times": {"this_property": ["HSE06 single point with band energies (56 atoms, 30 k-points, bands at 7 k-points): 35 s on 32 vCPUs (Intel Xeon).", "r²SCAN+rVV10 single point with independent-particle optics (56 atoms, 36 k-points, 205 bands, k·p interpolation between the k-points): 33 s on 16 vCPUs (AMD EPYC).", "r²SCAN+rVV10 single point with independent-particle optics (56 atoms, 36 k-points, 1 k-point for the optics, 75 empty bands): 20 s on 16 vCPUs (AMD EPYC).", "Together these used 33 vCPU-minutes."]}}